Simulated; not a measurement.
{"material": "amorphous SiO₂/largely crystalline HfO₂ with an oxide layer of 50% Dy and 50% In, at 3.6×10¹⁴ cations/cm²", "family": "thinner and thicker dipole layers between amorphous silica and largely crystalline hafnia", "design": {"dopant": "Dy", "codopant": "In", "share": 50, "cations": 4}, "added_cations_1e14_per_cm2": {"Dy": 1.81, "In": 1.81}, "method": "Learned potentials made this structure. NEP89 quenched the two films, and PET-MAD relaxed them, and then, with every mass set to 25 u, melted the middle of the stack at 5000 K, held it at 3200 K for 4.5 ps, cooled it to 1400 K in 9 ps and then to 100 K, and relaxed it. r²SCAN in our DFT code at 500 eV (PAW, Γ point, dipole correction) then relaxed it for up to 12 steps, towards 0.12 eV/Å. Atoms tagged 0 stayed where the potentials put them, and those tagged 2 moved as one body. The undoped stacks' and crystalline oxides' values were calculated beforehand in our DFT code, with the same PAW files. A threshold shift is the vacuum step of a blank, which is the same stack with a layer of HfO₂, less this stack's. The learned potential is poor for open 4f shells, so it melted Y in place of Dy, and only the DFT relaxation tells the two apart. There Dy is trivalent, with its 4f electrons held in the core, so their levels are left out of the gap. The blank's layer has as many cations as this one. What HSE06 adds to the blank is taken from a blank with eight. No cell was tested for whether bonds still join the silica to the hafnia.", "check_against_measurements": "At this dose the method failed its check. With La, Al and Y, mean shifts from the blank were 0.165 V off, where predicting no shift gives 0.166, though the three came out in the measured order. From the stack with no layer, which wasn't the check's zero, they were 0.05 V off. The measured values were interpolated or scaled from other doses, and the other elements and quantities are unchecked at this one. Measured with Dy alone, in other stacks: about −0.25 V from a 1 nm cap, of which an unknown share reached the interface (Van Elshocht et al., Journal of Vacuum Science and Technology B 27, 209, 2009). No measured shift was compared for In.", "limits": "There is no silicon channel, gate metal or fixed charge, and the layer was put at the interface by hand. The potentials have no explicit long-range electrostatics. PET-MAD's energies favour large dipoles more than r²SCAN's do, so it probably exaggerates differences between layers. The slab's free faces can set its gap. The melt's height is fixed by an assumed volume for each oxide, which the added thickness mostly repeats.", "note": "This is one small glass. Its step scatters from glass to glass by 0.6 to 1.2 V, depending on the layer, so only the mean of many is a prediction. A state's shares are as our DFT code divides it among the atoms, and another division would give other shares.", "caution": "Some of these results are doubtful; see the notes after them.", "zero_of_the_shifts": "The blank only adds HfO₂ to HfO₂, which should shift nothing, yet its vacuum step lies 0.21 ± 0.05 V from that of the stack with no layer, for an unknown cause. So the zero of these shifts is unsure by about that much, and those from the blank were mostly more negative than the measured ones. This layer's mean shift is negative from the blank and positive from the stack with no layer, so the calculation doesn't show which way it moves a threshold.", "threshold_shift_of_all_cells_V": {"mean": -0.118, "standard_error": 0.064, "cells": 128, "mean_from_the_stack_with_no_layer": 0.095}, "r2SCAN": {"vacuum_step_hafnia_less_silica_eV": -2.295, "slab_gap_eV": 3.943, "highest_filled_state_shares": {"O": 0.96, "Si": 0.04, "Hf": 0.0, "In": 0.01, "Dy": 0.0}, "lowest_empty_state_shares": {"O": 0.43, "Si": 0.0, "Hf": 0.51, "In": 0.05, "Dy": 0.0}, "threshold_shift_V": 0.442, "largest_force_left_eV_per_angstrom": 0.102, "dopants": {"Dy": {"effective_coordination_number": 5.34, "oxygen_bond_angstrom": 2.28, "share_of_its_oxygens_on_Si": 0.7, "share_of_its_oxygens_on_Hf": 0.8}, "In": {"effective_coordination_number": 4.63, "oxygen_bond_angstrom": 2.127, "share_of_its_oxygens_on_Si": 0.44, "share_of_its_oxygens_on_Hf": 0.78}}, "Si_O_Si_bridges": 40, "oxygens_on_one_Si": 16, "O_O_bonds": 0}, "structure_from_the_learned_potentials": {"cell_angstrom": [10.5, 10.5, 28.0], "elements": "O O O O Si O Si O O O O O Si O O Si Si Si O Si Si O O O Si O Si O O Si O O O Si O O O O O Si Si O O Si O O O O O Si Si O O O O O O Si Si O Si O O O Si Si O O Si O O Si O O Hf Hf O O O O O O O O O Hf Hf O Hf O Hf Hf Hf Hf O O Hf O Hf O O O O O O O O Hf Hf O Hf Hf Hf O O O Hf O O O O O O Hf O Hf O O O O O O Hf Hf O O O Hf O O O O Hf Hf O O In O O O In Dy O Dy", "tags": "1011000011011110101110010000111011011111000100010111010000001110010100101121121211222112121112222122121112122222112222212112111112122121111222121111111111", "positions_angstrom": [[1.81, 7.885, 10.139], [8.443, 6.073, 7.965], [6.019, 6.602, 11.806], [5.062, 9.657, 12.179], [9.724, 2.888, 8.447], [2.887, 0.908, 8.151], [4.263, 3.494, 7.119], [10.034, 6.24, 5.955], [8.222, 10.23, 16.784], [0.36, 9.933, 10.278], [4.219, 4.968, 6.452], [9.805, 6.68, 10.354], [3.37, 1.747, 9.419], [4.304, 8.426, 10.008], [4.017, 4.946, 13.098], [7.697, 0.242, 5.976], [1.366, 2.36, 12.859], [8.454, 5.959, 6.332], [9.893, 10.34, 14.592], [2.71, 5.138, 12.17], [5.297, 4.123, 13.816], [3.634, 6.554, 8.314], [2.22, 6.694, 6.149], [8.831, 2.035, 15.464], [1.938, 1.7, 7.065], [7.77, 4.581, 5.742], [6.352, 8.117, 6.236], [4.83, 7.526, 6.092], [7.675, 5.037, 10.266], [5.074, 9.765, 10.563], [6.442, 4.163, 12.637], [3.028, 2.708, 6.363], [8.898, 8.795, 9.08], [9.005, 5.615, 9.455], [8.655, 2.882, 7.259], [9.652, 1.778, 9.662], [5.039, 2.616, 14.221], [3.222, 5.855, 10.803], [1.944, 1.765, 10.259], [0.425, 1.096, 10.454], [7.491, 9.409, 8.619], [9.236, 10.458, 5.533], [0.541, 7.594, 8.05], [8.564, 0.435, 15.295], [6.641, 9.567, 5.504], [3.904, 3.24, 8.711], [10.012, 4.357, 9.081], [6.57, 9.812, 9.904], [6.643, 8.289, 7.819], [3.238, 7.196, 9.79], [7.072, 5.404, 11.738], [5.209, 5.485, 18.797], [7.672, 0.173, 7.61], [9.987, 7.376, 13.763], [0.144, 10.117, 7.818], [0.609, 8.67, 5.649], [5.844, 3.1, 6.948], [0.024, 8.908, 8.898], [0.727, 7.261, 6.45], [7.322, 1.73, 5.424], [10.377, 2.442, 15.728], [0.206, 1.578, 12.013], [1.934, 3.709, 12.154], [1.306, 0.767, 5.892], [0.179, 10.134, 6.187], [8.6, 6.54, 13.97], [0.671, 2.4, 7.865], [8.401, 5.828, 12.568], [3.73, 6.478, 6.716], [7.495, 7.1, 5.69], [4.43, 0.786, 10.2], [7.357, 3.101, 6.33], [1.77, 8.967, 15.965], [5.246, 1.736, 18.946], [7.613, 7.171, 22.148], [4.0, 1.53, 17.259], [7.725, 5.08, 18.196], [8.761, 1.921, 22.576], [3.379, 0.478, 15.584], [9.087, 3.673, 20.763], [5.034, 8.945, 14.946], [3.208, 7.373, 17.889], [3.511, 5.418, 22.573], [1.113, 3.668, 20.57], [1.074, 8.921, 22.528], [6.889, 0.353, 18.446], [1.417, 10.478, 14.61], [8.762, 8.919, 22.576], [1.095, 0.318, 18.382], [6.362, 3.673, 20.563], [6.894, 8.77, 15.948], [6.362, 3.563, 18.441], [4.139, 5.609, 16.862], [7.613, 3.671, 22.149], [3.517, 8.925, 22.572], [6.321, 8.923, 22.517], [4.953, 8.923, 21.042], [5.507, 7.441, 16.938], [10.205, 8.922, 21.054], [3.516, 1.922, 22.572], [10.489, 5.445, 18.862], [3.832, 3.671, 20.755], [6.864, 8.886, 18.787], [1.738, 6.204, 12.94], [2.447, 2.134, 18.305], [3.837, 7.172, 20.763], [3.296, 6.846, 15.31], [4.952, 1.923, 21.042], [7.616, 0.17, 22.149], [1.072, 1.923, 22.53], [10.204, 1.922, 21.055], [2.366, 3.67, 22.153], [3.736, 8.891, 16.625], [5.441, 5.222, 15.047], [9.085, 7.174, 20.758], [6.316, 5.422, 22.52], [2.366, 7.171, 22.153], [6.363, 7.17, 20.561], [1.115, 7.174, 20.569], [4.856, 3.457, 17.068], [3.836, 0.174, 20.756], [0.224, 9.035, 18.841], [8.158, 7.346, 17.024], [2.371, 0.171, 22.154], [7.166, 10.479, 14.592], [6.751, 6.938, 18.476], [5.481, 10.402, 17.065], [2.472, 4.814, 17.553], [0.698, 1.17, 16.422], [1.068, 5.426, 22.521], [8.785, 5.391, 15.092], [8.759, 5.424, 22.572], [4.95, 5.421, 21.044], [9.286, 5.622, 16.946], [6.32, 1.924, 22.516], [10.486, 1.919, 18.985], [3.012, 10.202, 18.062], [1.121, 3.661, 18.45], [7.682, 2.161, 18.183], [9.089, 0.171, 20.763], [1.115, 0.17, 20.573], [6.364, 0.171, 20.563], [1.385, 7.308, 14.757], [10.2, 5.425, 21.048], [0.661, 2.723, 14.326], [7.323, 7.526, 14.382], [1.236, 7.221, 18.383], [0.438, 6.69, 16.462], [2.439, 1.208, 13.269], [10.4, 3.713, 16.749], [0.523, 7.595, 11.757], [4.951, 0.502, 13.868], [1.573, 8.865, 13.403], [5.089, 7.171, 13.6]]}, "structure_after_r2SCAN": {"cell_angstrom": [10.5, 10.5, 28.0], "elements": "O O O O Si O Si O O O O O Si O O Si Si Si O Si Si O O O Si O Si O O Si O O O Si O O O O O Si Si O O Si O O O O O Si Si O O O O O O Si Si O Si O O O Si Si O O Si O O Si O O Hf Hf O O O O O O O O O Hf Hf O Hf O Hf Hf Hf Hf O O Hf O Hf O O O O O O O O Hf Hf O Hf Hf Hf O O O Hf O O O O O O Hf O Hf O O O O O O Hf Hf O O O Hf O O O O Hf Hf O O In O O O In Dy O Dy", "tags": "1011000011011110101110010000111011011111000100010111010000001110010100101121121211222112121112222122121112122222112222212112111112122121111222121111111111", "positions_angstrom": [[1.892, 7.968, 10.053], [8.443, 6.073, 7.965], [6.174, 6.664, 11.731], [5.151, 9.746, 12.1], [9.724, 2.888, 8.447], [2.887, 0.908, 8.151], [4.263, 3.494, 7.119], [10.034, 6.24, 5.955], [8.558, 10.774, 16.502], [0.358, 9.944, 10.308], [4.219, 4.968, 6.452], [9.863, 6.72, 10.306], [3.371, 1.783, 9.393], [4.356, 8.577, 9.884], [4.001, 4.797, 13.084], [7.697, 0.242, 5.976], [1.573, 2.662, 12.562], [8.454, 5.959, 6.332], [10.255, 10.732, 14.425], [2.855, 5.323, 12.095], [5.426, 4.418, 13.788], [3.634, 6.554, 8.314], [2.22, 6.694, 6.149], [9.243, 2.558, 15.197], [1.938, 1.7, 7.065], [7.77, 4.581, 5.742], [6.352, 8.117, 6.236], [4.83, 7.526, 6.092], [7.762, 5.033, 10.263], [5.114, 9.879, 10.485], [6.502, 4.192, 12.574], [3.028, 2.708, 6.363], [8.897, 8.807, 9.099], [9.055, 5.638, 9.43], [8.655, 2.882, 7.259], [9.66, 1.784, 9.678], [5.246, 2.999, 14.574], [3.505, 6.089, 10.829], [1.957, 1.791, 10.234], [0.438, 1.119, 10.465], [7.491, 9.409, 8.619], [9.236, 10.458, 5.533], [0.541, 7.594, 8.05], [8.96, 0.97, 15.018], [6.641, 9.567, 5.504], [3.904, 3.24, 8.711], [10.012, 4.357, 9.081], [6.62, 9.901, 9.893], [6.643, 8.289, 7.819], [3.334, 7.308, 9.73], [7.193, 5.444, 11.717], [5.764, 6.175, 18.532], [7.672, 0.173, 7.61], [10.227, 7.643, 13.523], [0.144, 10.117, 7.818], [0.609, 8.67, 5.649], [5.844, 3.1, 6.948], [0.024, 8.908, 8.898], [0.727, 7.261, 6.45], [7.322, 1.73, 5.424], [10.788, 2.969, 15.501], [0.339, 1.712, 12.008], [1.935, 4.023, 11.758], [1.306, 0.767, 5.892], [0.179, 10.134, 6.187], [8.838, 6.824, 13.789], [0.671, 2.4, 7.865], [8.52, 5.862, 12.564], [3.73, 6.478, 6.716], [7.495, 7.1, 5.69], [4.476, 0.894, 10.192], [7.357, 3.101, 6.33], [2.24, 9.49, 15.769], [5.788, 2.422, 18.587], [8.359, 7.841, 21.847], [4.643, 2.318, 16.647], [8.267, 5.807, 18.091], [9.507, 2.591, 22.275], [3.751, 0.954, 15.235], [9.833, 4.342, 20.462], [5.466, 9.537, 14.664], [3.752, 8.003, 17.585], [4.257, 6.087, 22.272], [1.859, 4.338, 20.269], [1.82, 9.59, 22.227], [7.281, 0.988, 18.096], [1.776, 10.927, 14.386], [9.508, 9.589, 22.275], [1.736, 0.963, 18.065], [7.108, 4.343, 20.262], [7.346, 9.295, 15.494], [6.99, 4.217, 18.166], [4.653, 6.25, 16.564], [8.359, 4.341, 21.848], [4.263, 9.594, 22.271], [7.067, 9.592, 22.216], [5.699, 9.593, 20.742], [5.999, 8.022, 16.523], [10.951, 9.591, 20.753], [4.262, 2.591, 22.271], [11.096, 6.085, 18.579], [4.578, 4.341, 20.454], [6.553, 9.578, 18.608], [1.962, 6.452, 12.866], [2.998, 2.837, 17.623], [4.583, 7.842, 20.462], [3.712, 7.377, 14.95], [5.698, 2.593, 20.741], [8.362, 0.84, 21.848], [1.818, 2.592, 22.23], [10.95, 2.592, 20.754], [3.112, 4.34, 21.852], [4.227, 9.58, 16.403], [5.706, 5.738, 14.7], [9.831, 7.844, 20.457], [7.062, 6.092, 22.219], [3.112, 7.841, 21.852], [7.109, 7.84, 20.26], [1.861, 7.844, 20.268], [5.474, 4.252, 16.844], [4.582, 0.844, 20.455], [0.831, 9.701, 18.563], [8.591, 8.053, 16.823], [3.117, 0.841, 21.853], [7.598, 11.022, 14.221], [7.144, 7.671, 18.191], [5.968, 11.2, 16.582], [2.966, 5.508, 17.177], [1.071, 1.667, 16.168], [1.814, 6.095, 22.22], [9.001, 5.866, 15.072], [9.505, 6.094, 22.271], [5.696, 6.091, 20.744], [9.749, 6.261, 16.802], [7.066, 2.594, 22.215], [11.17, 2.578, 18.707], [3.621, 10.891, 17.788], [1.709, 4.297, 18.116], [8.222, 2.749, 17.881], [9.835, 0.841, 20.462], [1.861, 0.84, 20.272], [7.11, 0.84, 20.262], [1.799, 7.778, 14.526], [10.946, 6.094, 20.747], [1.044, 3.145, 14.07], [7.633, 7.94, 14.037], [1.79, 7.883, 18.07], [0.829, 7.335, 16.23], [2.776, 1.632, 12.955], [10.873, 4.286, 16.474], [0.613, 7.727, 11.622], [5.261, 0.94, 13.584], [1.872, 9.279, 13.217], [5.347, 7.725, 13.326]]}, "notes_on_the_results": {"known_limit": "Where our DFT code holds a lanthanide's 4f shell in the core, it uses pslibrary's PAW files with an added f projector. That projector was set by agreement with VASP, so a repeat in VASP isn't wholly independent. "}, "run_times": ["melt and quench of 2 cells with the learned potential PET-MAD, 64 runs (154 atoms): 1,740 to 5,097 s each on 4 vCPUs (AMD EPYC, Intel Xeon).", "r²SCAN relaxation in our DFT code, 128 runs (154 atoms): 79 to 1,364 s each on 16 vCPUs (AMD EPYC, Intel Xeon).", "HSE06 single point in our DFT code, 4 runs (154 atoms): 399 to 471 s each on 16 vCPUs (AMD EPYC)."]}